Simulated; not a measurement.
{"formula": "Ba2Ag5Zn3", "space_group": "P-4m2", "property": "plasma frequency and Fermi velocity", "method": {"name": "r²SCAN", "program": "The DFT code and BoltzTraP2 26.3.1", "known_error": "In our tests on 28 metals, its plasma frequencies missed the measured ones by 13% in the median and were mostly too high, most of all in the magnets Fe and FeSn, at 1.7 and 2.6 times the measured."}, "notes": ["BoltzTraP2 interpolated the bands from 228 irreducible k-points. The sums over the Fermi surface are at 300 K, without spin–orbit coupling. The plasma frequency is Drude's, unscreened. All electrons are taken to have one mean free path λ, which isn't calculated. Correlations that make electrons heavier are left out."], "structure": {"cell": {"a": 4.722, "c": 10.579}, "sites": [["Ba", "2g", 0, 0.5, 0.2508], ["Ag", "1a", 0, 0, 0], ["Ag", "1b", 0.5, 0.5, 0], ["Ag", "1c", 0.5, 0.5, 0.5], ["Ag", "2g", 0, 0.5, 0.8565], ["Zn", "1d", 0, 0, 0.5], ["Zn", "2g", 0, 0.5, 0.6075]], "relaxed_in": "r²SCAN", "starting_structure": "a calculated one from the Alexandria database"}, "values": {"plasma_frequency_eV": 3.99, "rms_fermi_velocity_1e5_m_per_s": 6.59, "resistivity_times_mean_free_path_1e-16_ohm_m2": 21.4, "lowest_plasma_frequency_eV": 3.42, "highest_plasma_frequency_eV": 4.25, "resistivity_times_mean_free_path_along_best_axis_1e-16_ohm_m2": 18.6, "resistivity_times_mean_free_path_along_worst_axis_1e-16_ohm_m2": 30.8}, "ground_state": {"method": "r²SCAN", "program": "dft", "energy_above_hull_meV_per_atom": 53, "magnetic_order": "none"}, "notes_on_the_results": {"notes": ["The plasma frequency is 4.25 eV in the ab plane and 3.42 along c, with a root mean square of 3.99. On their own k-mesh, these sums have 0.33 states per eV and atom at the Fermi level.", "The resistivity times λ is 18.6 × 10⁻¹⁶ Ω m² in the ab plane and 30.8 along c, with a harmonic mean of 21.4."]}, "run_times": {"this_property": ["r²SCAN single point with band energies (10 atoms, 196 k-points, bands at 40 k-points): 40 s on 4 vCPUs (Intel Xeon).", "r²SCAN single point with band energies, 4 runs (10 atoms, 196 k-points): from 23 s (bands at 105 k-points) to 62 s (bands at 320 k-points) on 16 vCPUs (Intel Xeon), summing to 3.1 min.", "BoltzTraP2, band interpolation and Boltzmann transport, 3 runs (10 atoms, 6 bands): from 5 s (105 irreducible k-points) to 7 s (228 irreducible k-points) on 4 vCPUs (AMD EPYC), summing to 18 s.", "Together these used 53 vCPU-minutes."]}}